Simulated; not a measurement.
{"formula": "C19H16BrOP", "space_group": "P2_1", "property": "point defect", "of": {"defect": "H vacancy", "site_is_one_of": [["H", "2a", 0.018, 0.7756, 0.0326], ["H", "2a", 0.1004, 0.8324, 0.5263], ["H", "2a", 0.1438, 0.4635, 0.3868], ["H", "2a", 0.1291, 0.4457, 0.0007], ["H", "2a", 0.139, 0.6838, 0.8401], ["H", "2a", 0.1907, 0.5342, 0.5642], ["H", "2a", 0.1904, 0.2871, 0.9159], ["H", "2a", 0.2528, 0.8977, 0.9629], ["H", "2a", 0.3008, 0.2951, 0.2695], ["H", "2a", 0.354, 0.9573, 0.5644], ["H", "2a", 0.3481, 0.4888, 0.7653], ["H", "2a", 0.3765, 0.9364, 0.4097], ["H", "2a", 0.4018, 0.914, 0.7426], ["H", "2a", 0.4305, 0.626, 0.1557], ["H", "2a", 0.4314, 0.4132, 0.9887], ["H", "2a", 0.4626, 0.2204, 0.4874]]}, "method": {"name": "r²SCAN+rVV10 supercell at one k-point, searched from several starting structures in PBEsol, corrected for its size, and set against HSE06's band edges", "program": "VASP 6.6.1, with our DFT code for the band edges and the permittivity, and pydefect 0.10.1 for the correction"}, "notes": ["Only the nearest neighbours are listed, so longer bonds may be left out.", "The remaining notes are on the crystal's structure and ground state.", "In a crystal of molecules, the gap in r²SCAN+rVV10 was typically 35 to 45% narrower than by G₀W₀ in our tests."], "caution": "Some of these results are doubtful; see the notes after them.", "structure": {"cell": {"a": 7.602, "b": 7.854, "c": 13.688, "beta": 93.72}, "sites": [["C", "2a", 0.0078, 0, 0.3331], ["C", "2a", 0.033, 0.7601, 0.5799], ["C", "2a", 0.0829, 0.5927, 0.5999], ["C", "2a", 0.1043, 0.3328, 0.3723], ["C", "2a", 0.1195, 0.3106, 0.9816], ["C", "2a", 0.1484, 0.0679, 0.2849], ["C", "2a", 0.1931, 0.2375, 0.3056], ["C", "2a", 0.2787, 0.6908, 0.8615], ["C", "2a", 0.342, 0.8099, 0.9302], ["C", "2a", 0.3622, 0.2081, 0.0837], ["C", "2a", 0.3916, 0.7955, 0.2761], ["C", "2a", 0.3968, 0.5817, 0.819], ["C", "2a", 0.4255, 0.0521, 0.6085], ["C", "2a", 0.4231, 0.0882, 0.1546], ["C", "2a", 0.4234, 0.8208, 0.3768], ["C", "2a", 0.4523, 0.0273, 0.7089], ["C", "2a", 0.4549, 0.6476, 0.2338], ["C", "2a", 0.487, 0.1991, 0.5655], ["C", "2a", 0.4787, 0.3195, 0.0421], ["H", "2a", 0.018, 0.7756, 0.0326], ["H", "2a", 0.1004, 0.8324, 0.5263], ["H", "2a", 0.1438, 0.4635, 0.3868], ["H", "2a", 0.1291, 0.4457, 0.0007], ["H", "2a", 0.139, 0.6838, 0.8401], ["H", "2a", 0.1907, 0.5342, 0.5642], ["H", "2a", 0.1904, 0.2871, 0.9159], ["H", "2a", 0.2528, 0.8977, 0.9629], ["H", "2a", 0.3008, 0.2951, 0.2695], ["H", "2a", 0.354, 0.9573, 0.5644], ["H", "2a", 0.3481, 0.4888, 0.7653], ["H", "2a", 0.3765, 0.9364, 0.4097], ["H", "2a", 0.4018, 0.914, 0.7426], ["H", "2a", 0.4305, 0.626, 0.1557], ["H", "2a", 0.4314, 0.4132, 0.9887], ["H", "2a", 0.4626, 0.2204, 0.4874], ["P", "2a", 0.2595, 0.939, 0.1959], ["O", "2a", 0.1862, 0.2063, 0.0609], ["Br", "2a", 0.0647, 0.2709, 0.6913]], "relaxed_in": "r²SCAN+rVV10", "starting_structure": "a measured one from the Crystallography Open Database"}, "values": {"stable_charges": null, "transition_levels": null, "formation_energy_with_fermi_level_at_valence_band_top_eV": null, "formation_energy_with_fermi_level_in_mid_gap_eV": null}, "ground_state": {"method": "r²SCAN+rVV10", "program": "our DFT code", "energy_above_hull_meV_per_atom": 224, "magnetic_order": "none"}, "notes_on_the_results": {"notes": ["Charges from +3 to −1 were calculated, in a supercell of 152 atoms whose images lie 10.9 Å apart. There, at one mean-value k-point, away from Γ, VASP relaxed eight defect structures with PBEsol, and then, with r²SCAN+rVV10, the best at each charge that the defect held. A relaxation stops, often at its first step in the second functional, once it is predicted to gain under 4 meV more in the first or 8 meV in the second, and that gain is counted. One that runs out of steps may have up to 50 meV left. The size correction (after Kumagai and Oba) uses a static permittivity taken as 3.0 to 3.4 by axis. In our DFT code's perturbation theory with r²SCAN a polar vibration is too near zero in frequency to fix the permittivity, and that vibration is taken as real and very soft. Of the 16 sites that H has, only three were calculated.", "The band edges are HSE06's, by our DFT code, 4.1 eV apart. Aligned by the mean electrostatic potential, HSE06's valence-band top lies 0.38 eV below r²SCAN+rVV10's, and its conduction-band bottom 0.37 eV above r²SCAN+rVV10's, whose gap is 3.39 eV with the supercell's settings. Unless it is said below, a deep level stays put while those edges move, so its depth changes by that edge's shift.", "The defect's levels aren't settled, since at a charge of +1 the whole cell rearranged.", "The study goes on without counting those runs of the defect, so none of the numbers below is settled. That leaves no calculated state at a charge of +1, though one there may be stable. It may lie far lower, so any formation energy below may be far too high, and any charge beyond those that were calculated is a guess. As the Fermi level rises through the gap, the defect's charge goes from 0 to −1. (0/−1) lies 2.78 eV above the valence-band top and 1.36 eV below the conduction-band bottom.", "At a charge of 0, with one unpaired electron and 69% of the atoms' spin on one C, its nearest C (at first 1.08 Å away) moves about 0.05 Å outwards. At a charge of −1, one Br atom nearby moves 1.3 Å towards the site, and then has 2 C at 2.21 to 2.25 Å.", "Formation energy, not settled: 2.33 eV with the Fermi level in mid-gap (2.33 eV at the valence-band top and 0.97 eV at the conduction-band bottom), with a chemical potential, counted from the element at 0 K, of −0.32 eV for H, in equilibrium with elemental C, solid CH₄ from the Materials Project, solid (H₃O)Br from the Materials Project, solid H₃PO₄ from the Materials Project and solid C₄H₁₂PBr. By these energies the crystal can't form from Br₂, H₂ and O₂ at 1000 K and 1 bar (−1.08 eV for Br, −0.71 eV for H and −1.10 eV for O), so, of the growths that its competing phases allow, the one that needs the least of those gases is taken, whether or not it is the best. These energies put the crystal 224 meV per atom above its competing phases of other formulas, so it is taken as level with them, which narrows the chemical potentials' range or fixes them.", "At a charge of −1 the defect can capture a hole from the valence-band top, which frees 2.78 eV. Its luminescence isn't settled, since its levels aren't, so these numbers are only for information. The atoms then move, by 7.3 amu^½ Å in mass-weighted distance, and give 0.76 eV to phonons, so the emission peaks at 2.02 eV. Of that relaxation, 0.04 eV is the correction for the cell's size, mostly for the ions' polarisation beyond it. The motion and its forces are only those within the cell. By the forces that set off that motion, the phonons' mean energy is 62 meV, and so the Huang–Rhys factor is 12. That makes the band 0.51 eV wide at half its height in the cold, and 0.56 eV at 300 K. The two states' parabolas cross 1.3 eV up, which is the classical barrier to capture without light. Any error in HSE06's gap passes into these energies.", "At a charge of +1 at least one starting structure didn't settle, or rearranged the whole cell, and is left out. It didn't settle on every site, so a lower one may have been missed.", "These further numbers aren't settled. A state at a charge of +1 isn't counted, since the whole cell rearranged. If it is counted, then by r²SCAN+rVV10's own states, at +1, 0 and −1, (+1/0) lies 0.24 eV above the valence-band top."], "on_the_method": {"known_error": "This sort of defect wasn't checked systematically, but donors' levels deeper than 0.1 eV were 0.4 eV from measured ones on average, and anion vacancies' 0.6 eV; formation energies were 0.5 eV off for Schottky and Frenkel pairs, nearly all in halides, and a like calculation of neutral oxygen vacancies was 0.8 eV off."}}, "run_times": {"this_property": ["Our DFT code, r²SCAN single point, 2 runs (76 atoms): 15 s (12 k-points) and 29 s (48 k-points) on 16 vCPUs (Intel Xeon).", "Our DFT code, r²SCAN single point with band energies, 3 runs (76 atoms): from 29 s (24 k-points, bands at 4 k-points) to 52 s (12 k-points, bands at 42 k-points) on 16 vCPUs (Intel Xeon), summing to 2.2 min.", "Our DFT code, HSE06 single point with band energies (76 atoms, 8 k-points, bands at 1 k-point): 2.2 min on 32 vCPUs (AMD EPYC).", "Our DFT code, r²SCAN DFPT Γ-point phonons, permittivity and Born charges with their ground state (76 atoms, 12 k-points, further k-points of its own for the field's response): 8.9 min on 16 vCPUs (Intel Xeon).", "pydefect, finite-size charge corrections, 8 runs: 2 to 4 s each on 4 vCPUs (AMD EPYC), summing to 19 s.", "Its runs, timed or not, include those on the perfect crystal, and any on an element, but not those behind its hull of competing phases."]}}